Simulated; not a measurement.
{"formula": "BaMg2P2", "space_group": "P-3m1", "property": "point defect", "of": {"defect": "interstitial H"}, "method": {"name": "r²SCAN+rVV10 supercell at one k-point, searched from several starting structures in PBEsol, corrected for its size, and set against HSE06's band edges", "program": "VASP 6.6.1, with our DFT code for the band edges and the permittivity, and pydefect 0.10.1 for the correction", "known_error": "Hydrogen's levels were 0.07 eV from measured ones on average in eight semiconductors; formation energies were 0.5 eV off for Schottky and Frenkel pairs, nearly all in halides, and a like calculation of neutral oxygen vacancies was 0.8 eV off."}, "notes": ["Charges from +1 to −1 were calculated, in a supercell of 50 atoms whose images lie 10.7 Å apart. There, at one mean-value k-point, away from Γ, VASP relaxed ten defect structures with PBEsol, and then, with r²SCAN+rVV10, the best at each charge that the defect held. A relaxation stops, often at its first step in the second functional, once it is predicted to gain under 4 meV more in the first or 8 meV in the second, and that gain is counted. One that runs out of steps may have up to 50 meV left. The size correction (after Kumagai and Oba) uses a static permittivity of 13.3 to 15.6 by axis.", "H₂ is taken as no richer than at 1000 K and 1 bar, and all else is at 0 K.", "Only its likeliest places were calculated, so a lower one may have been missed. Only the nearest neighbours are listed, so longer bonds may be left out.", "The remaining notes are on the crystal's structure and ground state.", "The gap in r²SCAN+rVV10 is typically 20 to 30% too narrow, by our tests."], "values": {"host_band_gap_eV": 1.79, "stable_charges": [1, -1], "transition_levels": [{"charges": "+1/-1", "above_valence_band_eV": 1.03, "below_conduction_band_eV": 0.76}], "formation_energy_with_fermi_level_at_valence_band_top_eV": {"+1": 0.34, "-1": 2.4}, "formation_energy_with_fermi_level_in_mid_gap_eV": 1.24, "growth_for_these_energies": {"favours_the_defect": "most", "chemical_potentials_from_elements_at_0_K_eV": {"H": -0.71}, "in_equilibrium_with": ["H₂ gas at 1000 K and 1 bar"]}}, "structure": {"cell": {"a": 4.354, "c": 7.581}, "sites": [["Ba", "1a", 0, 0, 0], ["Mg", "2d", "1/3", "2/3", 0.3772], ["P", "2d", "1/3", "2/3", 0.7231]], "relaxed_in": "r²SCAN+rVV10", "starting_structure": "a calculated one from the Materials Project"}, "ground_state": {"method": "r²SCAN+rVV10", "program": "our DFT code", "energy_above_hull_meV_per_atom": 0, "magnetic_order": "none"}, "notes_on_the_results": {"notes": ["Aligned by the mean electrostatic potential, HSE06's valence-band top lies 0.28 eV below r²SCAN+rVV10's, and its conduction-band bottom 0.11 eV above r²SCAN+rVV10's, whose gap is 1.40 eV with the supercell's settings. Unless it is said below, a deep level stays put while those edges move, so its depth changes by that edge's shift.", "The level (+1/−1) takes more than one electron at once (negative U), and there the charge 0 lies 0.46 eV higher with its electron self-trapped (and its self-interaction taken out).", "At a charge of +1, it has 1 P at 1.45 Å. At a charge of −1, it has 1 Mg at 1.91 Å and 3 Ba at 2.48 to 2.51 Å.", "The following capture's numbers are only for information, and aren't settled, since one of its two states is never stable. At a charge of 0 the defect can capture a hole from the valence-band top, which frees 1.50 eV. The atoms then move, by 2.2 amu^½ Å in mass-weighted distance, and give 0.75 eV to phonons, so the emission peaks at 0.74 eV. Of that relaxation, 0.10 eV is the correction for the cell's size, mostly for the ions' polarisation beyond it. The motion and its forces are only those within the cell. By the forces that set off that motion, the phonons' mean energy is 124 meV, and so the Huang–Rhys factor is 6.1. That makes the band 0.72 eV wide at half its height in the cold, and 0.72 eV at 300 K. The two states' parabolas cross 0.18 eV up, which is the classical barrier to capture without light. Any error in HSE06's gap passes into these energies. This capture is at the level (+1/0), 1.50 eV above the valence-band top and 0.29 eV below the conduction-band bottom. That isn't among the levels above, since the state at a charge of 0 misses being stable by 0.46 eV where it comes nearest. In that state the electron traps itself. 32% of its orbital is on one P, with 15% on one H and 17% in all on two Ba nearby. The P's bond to H, of 1.45 Å, lengthens by 0.27 Å, its 4 bonds to Mg, of 2.64 to 3.08 Å, shorten by between 0.03 and 0.20 Å, and its 3 bonds to Ba, of 3.27 to 3.45 Å, shorten by between 0.03 and 0.09 Å.", "With the Fermi level at the valence-band top, the formation energy is 1.84 eV at a charge of 0. By these runs that charge is never stable."]}, "run_times": {"this_property": ["Our DFT code, r²SCAN single point, 2 runs (5 atoms): 5 s (81 k-points) and 7 s (375 k-points) on 4 vCPUs (AMD EPYC).", "Our DFT code, r²SCAN single point with band energies, 4 runs (5 atoms): from 4 s (81 k-points, bands at 12 k-points) to 7 s (81 k-points, bands at 68 k-points) on 4 vCPUs (AMD EPYC), summing to 23 s.", "Our DFT code, HSE06 single point (5 atoms, 144 k-points): 18 s on 16 vCPUs (AMD EPYC).", "Our DFT code, r²SCAN DFPT Γ-point phonons, permittivity and Born charges with their ground state (5 atoms, 144 k-points, further k-points of its own for the field's response): 20 s on 16 vCPUs (AMD EPYC).", "pydefect, finite-size charge corrections, 14 runs: 2 to 3 s each on 4 vCPUs, summing to 31 s.", "Its runs, timed or not, include those on the perfect crystal, and any on an element, but not those behind its hull of competing phases."]}}